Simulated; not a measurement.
{"formula": "Ti6PdN", "space_group": "P-1", "property": "plasma frequency and Fermi velocity", "method": {"name": "r²SCAN", "program": "The DFT code and BoltzTraP2 26.3.1", "known_error": "In our tests on 28 metals, its plasma frequencies missed the measured ones by 13% in the median and were mostly too high, most of all in the magnets Fe and FeSn, at 1.7 and 2.6 times the measured."}, "notes": ["BoltzTraP2 interpolated the bands from 2551 irreducible k-points. The sums over the Fermi surface are at 300 K, without spin–orbit coupling. The plasma frequency is Drude's, unscreened. All electrons are taken to have one mean free path λ, which isn't calculated. Correlations that make electrons heavier are left out."], "values": {"plasma_frequency_eV": 2.31, "rms_fermi_velocity_1e5_m_per_s": 1.93, "resistivity_times_mean_free_path_1e-16_ohm_m2": 19.3, "lowest_plasma_frequency_eV": 1.92, "highest_plasma_frequency_eV": 2.62, "resistivity_times_mean_free_path_along_best_axis_1e-16_ohm_m2": 15.2, "resistivity_times_mean_free_path_along_worst_axis_1e-16_ohm_m2": 25.5}, "structure": {"cell": {"a": 4.71, "b": 5.248, "c": 5.368, "alpha": 96.93, "beta": 112.89, "gamma": 91.41}, "sites": [["Ti", "2i", 0.0932, 0.6127, 0.2551], ["Ti", "2i", 0.2875, 0.1735, 0.547], ["Ti", "2i", 0.4417, 0.6999, 0.8381], ["Pd", "1a", 0, 0, 0], ["N", "1h", 0.5, 0.5, 0.5]], "relaxed_in": "r²SCAN", "starting_structure": "a calculated one from the Alexandria database"}, "ground_state": {"method": "r²SCAN", "program": "dft", "energy_above_hull_meV_per_atom": 86, "magnetic_order": "none"}, "notes_on_the_results": {"notes": ["The plasma frequency is 2.62 eV at 15° from [111], 2.32 at 12° from [1−1−1] and 1.92 at 6° from [01−1], with a root mean square of 2.31. On their own k-mesh, these sums have 0.82 states per eV and atom at the Fermi level.", "The resistivity times λ is 15.2 × 10⁻¹⁶ Ω m² at 10° from [111], 19.8 at 17° from [1−10] and 25.5 at 12° from [01−1], with a harmonic mean of 19.3."]}, "run_times": {"this_property": ["r²SCAN single point with band energies, 6 runs (8 atoms, 392 k-points): from 14 s (bands at 320 k-points) to 37 s (bands at 1,275 k-points) on 16 vCPUs (Intel Xeon), summing to 2.3 min.", "BoltzTraP2, band interpolation and Boltzmann transport, 3 runs (8 atoms, 6 bands): from 6 s (322 irreducible k-points) to 35 s (2,551 irreducible k-points) on 4 vCPUs (AMD EPYC), summing to 48 s.", "Together these used 40 vCPU-minutes."]}}